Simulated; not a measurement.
{"series": "Capture at the levels of Tc_Zr in monoclinic ZrO₂", "what_changes": "the charge", "about": "These values are gathered from the members' own records, and the series may have further members that aren't given here. A pair of members is compared in the methods that have both. The methods disagree on it if two put it in opposite orders, each by more than any stated margin, and it's otherwise too close to tell if one is within that margin. Signs are counted likewise. A percentage is null where the mean size is within the margin. Agreement between methods doesn't show that they're right.", "quantities": [{"quantity": "the level above the valence band, in eV", "methods_and_checks": ["DFT, in supercells of 120 to 224 sites, with the screened hybrid HSE06, r²SCAN with 1/ε∞ of exact exchange (DD-r²SCAN), the middle-range hybrid HISS and plain r²SCAN. Each has its own band edges and its own curves, along the line between the two charges' minima. A small v is a vacancy. HSE06's levels passed their lab check, missing 55 measured ones, mostly in Si, Ge and GaN, by 0.13 eV on average (10% of the gap), while HISS's and r²SCAN's failed it. HSE06's differences within a host missed by 0.14 eV, nearly their own mean size, its only three in oxides were about 0.4 eV too shallow, and no gate oxide or silicon nitride was checked."], "members": [{"member": "(+3/+2)", "note": "Its own record has further notes.", "HSE06": 0.66, "DD-r²SCAN": 0.87, "HISS": 0.75, "r²SCAN": 0.24}, {"member": "(+2/+1)", "HSE06": 1.21, "DD-r²SCAN": 1.39, "HISS": 1.33, "r²SCAN": 0.73}, {"member": "(+1/0)", "HSE06": 1.94, "DD-r²SCAN": 2.13, "HISS": 2.13, "r²SCAN": 1.48}, {"member": "(0/-1)", "HSE06": 3.9, "DD-r²SCAN": 4.36, "HISS": 4.35, "r²SCAN": 3.34}, {"member": "(-1/-2)", "note": "Its own record has further notes.", "HSE06": 4.77, "DD-r²SCAN": 5.2, "HISS": 5.42, "r²SCAN": 3.98}, {"member": "(-2/-3)", "note": "-3 is never the stable charge. Its own record has further notes. It's outside the gap in r²SCAN.", "HSE06": 4.99, "DD-r²SCAN": 5.45, "HISS": 5.98, "r²SCAN": 4.26}, {"member": "(-4/-5)", "note": "-4 is never the stable charge.", "HSE06": 4.82, "DD-r²SCAN": 5.31, "HISS": 5.69, "r²SCAN": 3.97}], "agreement": {"margin": 0.03, "all methods": {"on_each_member's_sign": {"agree": 7, "disagree": 0}, "on_each_pair's_order": {"agree": 20, "disagree": 0}}, "DD-r²SCAN against HSE06": {"on_each_member's_sign": {"agree": 7, "disagree": 0}, "on_each_pair's_order": {"agree": 21, "disagree": 0}, "mean_difference": 0.346, "mean_absolute_difference_as_percent_of_the_mean_size": 10.9, "mean_absolute_difference_in_changes_between_members_as_percent_of_their_mean_size": 7.5}, "HISS against HSE06": {"on_each_member's_sign": {"agree": 7, "disagree": 0}, "on_each_pair's_order": {"agree": 21, "disagree": 0}, "mean_difference": 0.48, "mean_absolute_difference_as_percent_of_the_mean_size": 15.1, "mean_absolute_difference_in_changes_between_members_as_percent_of_their_mean_size": 20.2}, "r²SCAN against HSE06": {"on_each_member's_sign": {"agree": 7, "disagree": 0}, "on_each_pair's_order": {"agree": 20, "disagree": 0}, "mean_difference": -0.613, "mean_absolute_difference_as_percent_of_the_mean_size": 19.2, "mean_absolute_difference_in_changes_between_members_as_percent_of_their_mean_size": 9.5}}}, {"quantity": "the mean of the two charges' relaxation energies, in eV", "methods_and_checks": ["DFT, in supercells of 120 to 224 sites, with the screened hybrid HSE06, r²SCAN with 1/ε∞ of exact exchange (DD-r²SCAN), the middle-range hybrid HISS and plain r²SCAN. Each has its own band edges and its own curves, along the line between the two charges' minima. A small v is a vacancy. These missed their lab check: 20 in HSE06, mostly in GaN, were too large by 0.17 eV on average (53% of their mean), as an offset and not a factor, though changes within a host were good to 28%."], "members": [{"member": "(+3/+2)", "note": "Its own record has further notes.", "HSE06": 0.89, "DD-r²SCAN": 0.9, "HISS": 0.99}, {"member": "(+2/+1)", "HSE06": 0.98, "HISS": 1.09, "r²SCAN": 0.83}, {"member": "(+1/0)", "HSE06": 1.43, "DD-r²SCAN": 1.47, "HISS": 1.56, "r²SCAN": 1.28}, {"member": "(0/-1)", "HSE06": 0.83, "DD-r²SCAN": 0.85, "HISS": 0.93}, {"member": "(-1/-2)", "note": "Its own record has further notes.", "HSE06": 0.79, "DD-r²SCAN": 0.83, "HISS": 0.9, "r²SCAN": 0.64}, {"member": "(-2/-3)", "note": "-3 is never the stable charge. Its own record has further notes. HSE06's, DD-r²SCAN's and r²SCAN's rest on an extended curve.", "HISS": 1.84}, {"member": "(-4/-5)", "note": "-4 is never the stable charge.", "HSE06": 0.79, "DD-r²SCAN": 0.82, "HISS": 0.88, "r²SCAN": 0.68}]}, {"quantity": "the classical barrier to capturing an electron, in eV, where the level is in the gap and the curves give one under 2.5", "methods_and_checks": ["DFT, in supercells of 120 to 224 sites, with the screened hybrid HSE06, r²SCAN with 1/ε∞ of exact exchange (DD-r²SCAN), the middle-range hybrid HISS and plain r²SCAN. Each has its own band edges and its own curves, along the line between the two charges' minima. A small v is a vacancy. These missed their lab check: half of 16 in HSE06 were 0.12 to 2.3 eV where the measured activation energy is under 0.09, so a high one doesn't show that the real capture is slow."], "members": [{"member": "(+3/+2)", "note": "Its own record has further notes. HSE06's is over 2.5."}, {"member": "(+2/+1)", "note": "HSE06's rests on an extended curve."}, {"member": "(+1/0)", "note": "HSE06's, DD-r²SCAN's and HISS's rest on an extended curve."}, {"member": "(0/-1)", "note": "DD-r²SCAN's and r²SCAN's rest on an extended curve.", "r²SCAN": 0.01}, {"member": "(-1/-2)", "note": "Its own record has further notes.", "HSE06": 0.02, "DD-r²SCAN": 0.0, "HISS": 0.01, "r²SCAN": 0.08}, {"member": "(-2/-3)", "note": "-3 is never the stable charge. Its own record has further notes."}, {"member": "(-4/-5)", "note": "-4 is never the stable charge.", "HSE06": 0.03, "DD-r²SCAN": 0.0, "HISS": 0.05, "r²SCAN": 0.09}]}, {"quantity": "the classical barrier to capturing a hole, in eV, where the level is in the gap and the curves give one under 2.5", "methods_and_checks": ["DFT, in supercells of 120 to 224 sites, with the screened hybrid HSE06, r²SCAN with 1/ε∞ of exact exchange (DD-r²SCAN), the middle-range hybrid HISS and plain r²SCAN. Each has its own band edges and its own curves, along the line between the two charges' minima. A small v is a vacancy. These missed their lab check: half of 16 in HSE06 were 0.12 to 2.3 eV where the measured activation energy is under 0.09, so a high one doesn't show that the real capture is slow."], "members": [{"member": "(+3/+2)", "note": "Its own record has further notes.", "HSE06": 0.01, "DD-r²SCAN": 0.0, "HISS": 0.01, "r²SCAN": 0.07}, {"member": "(+2/+1)", "HSE06": 0.02, "DD-r²SCAN": 0.06, "HISS": 0.02, "r²SCAN": 0.0}, {"member": "(+1/0)", "note": "HSE06's, DD-r²SCAN's, HISS's and r²SCAN's rest on an extended curve.", "r²SCAN": 0.03}, {"member": "(0/-1)", "note": "HSE06's is over 2.5."}, {"member": "(-1/-2)", "note": "Its own record has further notes. HSE06's is over 2.5."}, {"member": "(-2/-3)", "note": "-3 is never the stable charge. Its own record has further notes. HSE06's is not found, as too few points count."}, {"member": "(-4/-5)", "note": "-4 is never the stable charge. HSE06's is over 2.5."}]}]}